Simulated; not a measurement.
{"material": "amorphous C₉₅H₅ at 3.254 g/cm³", "nominal_atomic_percent": {"C": 95.0, "H": 5.0}, "how_its_cells_were_made": "Learned potentials (NEPs) cooled 6 melts of about 104 atoms (starting temperature 4000 K) at 35 to 560 K/ps, at the stated density. Of several coolings of each, the amorphous one of lowest energy was annealed by the learned potential PET-MAD. The amorphous ones were 6 from NEP89. VASP, in r²SCAN+rVV10 without spin, then relaxed each glass's atoms at 0 K. Springs hindered gas molecules from forming while it was hot. The density is an input. So fast a quench leaves far more dangling bonds than a real film has, and the composition may really crystallise or unmix.", "cell": "Number 5 of 6. One cell's values scatter about the glass's.", "atoms_in_the_cell": {"C": 99, "H": 6}, "structure": {"method": "A learned potential's quench, last relaxed in r²SCAN+rVV10 by our DFT code.", "cubic_cell_side_angstrom": 8.48, "positions_angstrom": {"C": [[0.07, 0.33, 2.03], [6.91, 1.48, 8.36], [4.86, 5.85, 6.64], [1.5, 8.01, 4.82], [7.64, 6.65, 2.82], [5.94, 1.91, 5.72], [4.32, 3.23, 1.32], [5.02, 5.91, 2.58], [1.53, 1.02, 2.24], [3.68, 0.71, 4.49], [3.74, 2.02, 2.05], [1.67, 6.99, 2.53], [2.37, 8.18, 1.96], [5.79, 8.13, 4.24], [7.51, 7.14, 8.2], [2.28, 2.15, 1.58], [3.57, 6.35, 6.04], [1.77, 7.94, 6.29], [4.08, 0.18, 6.07], [7.76, 0.1, 5.84], [3.15, 4.09, 0.93], [8.04, 7.47, 6.84], [3.67, 1.44, 6.58], [1.35, 6.78, 8.31], [7.69, 2.91, 2.96], [0.69, 4.04, 0.9], [8.42, 1.92, 3.84], [2.18, 8.01, 0.38], [6.59, 2.86, 0.33], [6.64, 4.14, 6.06], [4.76, 2.27, 6.3], [4.75, 5.66, 8.13], [5.75, 0.36, 7.98], [8.43, 8.08, 4.57], [4.57, 0.79, 1.67], [2.55, 5.36, 6.51], [5.9, 6.79, 6.28], [3.9, 8.08, 2.39], [5.85, 4.92, 1.92], [7.95, 4.19, 3.23], [3.53, 7.74, 8.28], [5.39, 3.58, 2.33], [2.2, 0.81, 4.61], [4.98, 5.84, 4.05], [7.22, 0.61, 1.08], [3.65, 6.66, 4.49], [7.13, 6.35, 7.0], [5.71, 4.79, 0.35], [4.95, 3.31, 3.74], [1.27, 4.34, 8.04], [1.13, 5.7, 6.09], [3.81, 2.27, 3.63], [0.77, 5.84, 4.62], [0.45, 4.52, 6.7], [2.99, 3.84, 6.65], [2.34, 2.12, 0.12], [5.17, 3.4, 0.05], [0.91, 6.98, 6.88], [6.28, 0.48, 5.52], [4.92, 4.48, 4.59], [7.49, 4.87, 6.99], [8.3, 2.4, 5.38], [1.91, 0.84, 8.11], [7.86, 6.69, 4.27], [4.41, 6.83, 1.87], [4.1, 6.61, 0.49], [0.68, 4.44, 4.09], [4.51, 3.53, 6.88], [5.5, 8.28, 6.54], [5.21, 4.51, 6.07], [6.18, 6.73, 4.75], [6.56, 7.93, 0.42], [6.95, 2.87, 5.71], [2.3, 1.63, 5.91], [1.5, 1.69, 3.64], [4.38, 0.5, 0.16], [2.39, 3.45, 8.0], [7.98, 0.52, 3.46], [6.59, 0.16, 3.16], [6.5, 2.6, 2.02], [6.11, 1.06, 2.06], [2.47, 2.88, 3.99], [1.93, 3.71, 1.8], [1.39, 0.85, 6.76], [8.1, 5.08, 0.98], [2.19, 3.05, 5.54], [2.0, 4.09, 3.28], [0.06, 1.25, 6.29], [3.22, 7.65, 6.66], [4.24, 8.04, 3.87], [0.74, 3.56, 5.49], [0.23, 7.25, 1.99], [7.35, 5.24, 2.32], [3.38, 5.36, 0.27], [1.92, 6.79, 4.03], [2.17, 5.58, 8.0], [7.11, 4.43, 8.44], [0.09, 6.54, 0.62], [3.39, 1.37, 7.99]], "H": [[6.05, 7.32, 1.14], [7.73, 1.47, 7.55], [2.71, 4.89, 3.42], [5.78, 2.7, 4.14], [0.19, 3.08, 0.82], [2.05, 6.1, 2.03]]}}, "density": {"method": "It's an input.", "g_per_cm3": 3.25}, "pressure": {"method": "The static pressure at that density, in r²SCAN+rVV10 by our DFT code.", "known_error": "It was within 1.5 GPa of VASP's in 19 films. It depends on the quench, and isn't a prediction of a deposited film's stress.", "caution": "Some of these results are doubtful; see the notes after them.", "gpa": 19.0, "notes_on_the_results": {"caution": ["At this density the quenched network is strongly compressed, so the values below aren't those of a film that is free of stress."]}}, "thermal_conductivity": {"method": "Calculated by the harmonic theory of Allen and Feldman, in r²SCAN+rVV10 without spin, by our plane-wave PAW DFT code. That relaxed the cell's atoms again at its volume, to 0.003 eV/Å, and found its force constants by perturbation theory, at 500 eV and the k-point (¼, ¼, ¼). They were interpolated to 4×4×4 wavevectors. The long-ranged forces of the Born charges are left out in this cell, where the filled and empty levels at that k-point, which may be a defect's, lie within 0.5 eV, and the levels there are smeared by 0.05 eV. A mode's diffusivity sums its couplings to the others by the heat flux, and we gave that sum's delta function a Gaussian's standard deviation of 3.2 meV, which is four spacings of the lower half of the modes. The modes have Bose–Einstein statistics, and the structure is frozen at every temperature. Anharmonicity, the long free paths of sound waves, any electrons' heat and a film's interfaces are left out.", "known_error": "It failed its check, and can read far too low. For 17 films of silicon nitride, silicon and carbon at room temperature, it gave a median 0.7 of the measured value, and 0.4 to 1.0 for eight in ten. It told them apart no better than one constant does. Hydrogenated silicon came out at a third of the measured value, and a bulk diamond-like carbon at under a tenth. Three carbon films read 0.8 to 1.5 at room temperature, and 0.4 to 0.9 at 100 K.", "cautions": ["Some of these results are doubtful; see the notes after them."], "at_300_k_w_per_m_k": 2.47, "along_x_y_and_z_at_300_k_w_per_m_k": [2.34, 2.59, 2.47], "by_temperature_w_per_m_k": {"100 K": 0.489, "150 K": 0.99, "200 K": 1.52, "250 K": 2.02, "300 K": 2.47, "400 K": 3.16, "500 K": 3.63, "600 K": 3.96}, "notes_on_the_results": {"cautions": ["In this cell, halving or doubling the Gaussian changes the value at 300 K by 24%.", "In this cell, halving or doubling the Gaussian changes the value at 100 K by 64%."]}}, "run_times": ["r²SCAN+rVV10 relaxation, perturbation theory and Allen–Feldman sums in our DFT code (105 atoms): 360 s on 16 vCPUs (AMD EPYC)."]}